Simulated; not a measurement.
{"formula": "CaPtIrO6", "space_group": "P-31c", "property": "band gap", "method": {"name": "HSE06, without phonons or spin–orbit coupling", "program": "dft", "known_error": "In our one test on a magnet of a 4d or 5d metal HSE06's gap was about 2 eV wider than the measured one, and in 44 magnetic insulators of 3d metals it missed by 0.7 eV on average."}, "notes": ["HSE06's band edges were sought on its k-mesh, at points where the ground state's bands lie at or near their edges, and where its own levels pointed to a narrower gap. So a place that symmetry doesn't fix is usually taken from those bands, and is only rough.", "Spin–orbit coupling, which is left out, may change this gap.", "Coordinates of k are in the reciprocal axes of the conventional cell.", "The remaining notes are on the crystal's structure and ground state.", "The magnetic orders were compared without spin–orbit coupling, which is strong on Ir, and can change which is lowest.", "r²SCAN can choose the wrong magnetic order, or give one to a crystal that really has none."], "caution": "Some of these results are doubtful; see the notes after them.", "structure": {"cell": {"a": 5.213, "c": 9.876}, "sites": [["Ca", "2b", 0, 0, 0], ["Pt", "2c", "1/3", "2/3", 0.25], ["Ir", "2d", "2/3", "1/3", 0.25], ["O", "12i", 0.0083, 0.3682, 0.6434]], "relaxed_in": "r²SCAN", "starting_structure": "a calculated one from the Alexandria database"}, "values": {"band_gap_eV": 1.43, "gap_type": "indirect", "valence_top_at": "near k = (0.65, −0.33, 0.04)", "conduction_bottom_at": "Γ", "least_direct_gap_eV": 1.64, "least_direct_gap_at": "near k = (0.65, −0.33, 0.04)", "band_gap_with_spin_orbit_eV": null}, "ground_state": {"method": "r²SCAN", "program": "dft", "energy_above_hull_meV_per_atom": 11, "band_gap_eV": 0.59, "band_gap_with_spin_orbit_eV": 0.52, "magnetic_order": "antiferromagnetic"}, "notes_on_the_results": {"notes": ["HSE06 can hold up moments and open a false gap in a compound of a 4d or 5d metal that is really a metal, as many ruthenates and molybdates are.", "HSE06 with spin–orbit coupling isn't set up here for magnets. The change that the coupling makes in r²SCAN would leave a gap of 1.36 eV, but what it does to this partly filled shell there needn't hold in HSE06."]}, "run_times": {"this_property": ["HSE06 single point with band energies (18 atoms, 48 k-points, bands at 4 k-points, spin-polarised): 99 s on 16 vCPUs (AMD EPYC)."]}}